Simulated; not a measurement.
{"formula": "YSi", "space_group": "Cmcm", "property": "electric field gradients and quadrupole couplings", "method": {"name": "r²SCAN", "program": "dft", "known_error": "In our tests on 74 crystals, 83 quadrupole couplings of various elements lay typically 10% from the measured ones, and within 25% four times in five, though small ones can be far off."}, "notes": ["The gradients are for atoms at rest. Vzz is the tensor's principal value of largest size."], "caution": "Some of these results are doubtful; see the notes after them.", "structure": {"cell": {"a": 4.287, "b": 10.561, "c": 3.84}, "sites": [["Y", "4c", 0, 0.1404, 0.25], ["Si", "4c", 0, 0.4244, 0.25]], "relaxed_in": "r²SCAN", "starting_structure": "a calculated one from the Materials Project"}, "values": {"sites": {"Y": {"Vzz_1e21_V_per_m2": -1.96, "asymmetry": 0.05}, "Si": {"Vzz_1e21_V_per_m2": -2.79, "asymmetry": 0.62, "Vzz_axis": "along a"}}}, "ground_state": {"method": "r²SCAN", "program": "dft", "energy_above_hull_meV_per_atom": 0, "magnetic_order": "none"}, "notes_on_the_results": {"notes": ["By Löwdin's projections, Si's p orbital along the axis of Vzz holds 1.15 electrons, and the two across it 0.97 each on average. These counts move charge from anions to cations, so they compare only between sites with like neighbours, and to about 0.03 electron. So small an imbalance says little about the gradient.", "At Y, a coarser mesh of k-points may change the gradient by up to a quarter, or by 0.04 × 10²¹ V/m² where it is small."]}, "run_times": {"this_property": ["r²SCAN single point with electric field gradients, 2 runs (4 atoms): 7 s (4,400 k-points) and 20 s (11,616 k-points) on 16 vCPUs.", "r²SCAN single point (4 atoms, 2,496 k-points): 17 s on 4 vCPUs (Intel Xeon).", "Together these used 8.3 vCPU-minutes."]}}